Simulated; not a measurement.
{"formula": "Ti4GaAlO2", "space_group": "P-6m2", "property": "orbital make-up of the electronic states", "method": {"name": "r²SCAN, with Löwdin's projections of the states", "program": "our DFT code", "known_error": "In our tests on 61 crystals, our DFT code and VASP agreed within 0.05 eV on a centre and 1 point on a share nine times in ten, but another choice of orbitals often changes a share by 10 to 60% of itself, and typically moves a centre by 0.1 eV, or by 0.3 for an early metal's d and 0.7 for a metal's p."}, "notes": ["Our DFT code projects the states on free atoms' orbitals, made orthogonal by Löwdin's method, and our own script averages over energy, so counts and shares are approximate.", "A shell's centre is the mean energy of the middle 80% of its filled states, over all its element's atoms, and its marks are the means around their 10% and 90% points. Its count includes its share of the bonds, so a formally empty shell has one too.", "What a shell has below the lowest energy that is counted, as in the 2s bands of N, O and F, is left out, so its count can be short.", "Energies are from the Fermi level, and states are counted down to −12 eV, or −17 for Ga 4s. A shell may have gaps between its marks, so its centre is a mean and needn't be a level. Weight in a distant band can pull a mark far out, and the centre too.", "Densities of states are of both spins, and are converged to about 5%, except beside narrow peaks and in dips. Those at the Fermi level are averaged over about 0.1 eV, so beside a steep edge they take in its tail.", "The rest of the states lies in shells that aren't named, such as most elements' outer s, or in no orbital, as between the atoms. Most metals' empty p shells aren't projected on, so their neighbours' counts and shares take in part of that weight."], "structure": {"cell": {"a": 2.899, "c": 14.018}, "sites": [["Ti", "2g", 0, 0, 0.3426], ["Ti", "2h", "1/3", "2/3", 0.1543], ["Ga", "1a", 0, 0, 0], ["Al", "1d", "1/3", "2/3", 0.5], ["O", "2i", "2/3", "1/3", 0.2483]], "relaxed_in": "r²SCAN", "starting_structure": "a calculated one from the Open Quantum Materials Database"}, "values": {"filled_shells": {"Ti 3d": {"electrons_per_atom": 2.8, "centre_eV": -1.88, "lower_mark_eV": -7.2, "upper_mark_eV": -0.2}, "Ga 4s": {"electrons_per_atom": 1.1, "centre_eV": -6.32, "lower_mark_eV": -9.6, "upper_mark_eV": -2.6}, "Ga 4p": {"electrons_per_atom": 2.3, "centre_eV": -3.17, "lower_mark_eV": -7.7, "upper_mark_eV": -1.1}, "Al 3p": {"electrons_per_atom": 2.3, "centre_eV": -3.06, "lower_mark_eV": -6.8, "upper_mark_eV": -1.1}, "O 2p": {"electrons_per_atom": 4.9, "centre_eV": -7.29, "lower_mark_eV": -8.4, "upper_mark_eV": -6.0}}, "states_at_the_fermi_level_per_eV_per_atom": 0.63, "mean_states_per_eV_per_atom_in_ranges_from_the_fermi_level": {"−1.5 to 0 eV": 0.68, "−0.3 to 0 eV": 0.94, "0 to 0.3 eV": 0.42, "0 to 1.5 eV": 0.56}, "shares_at_the_fermi_level_percent": {"Ti 3d": 86, "O 2p": 6, "Ga 4p": 2, "Al 3p": 2, "the rest": 4}, "states_at_the_fermi_level_per_eV_per_atom_of_its_element": {"Ti 3d": 1.08, "Ga 4s": 0.007, "Ga 4p": 0.091, "Al 3p": 0.083, "O 2p": 0.16}}, "ground_state": {"method": "r²SCAN", "program": "our DFT code", "energy_above_hull_meV_per_atom": 86, "magnetic_order": "none"}, "notes_on_the_results": {"notes": ["Within 1.5 eV of the Fermi level the density of states, per eV and atom and averaged over about 0.1 eV, is highest (1.05) at +1.20 eV. Within 1.5 eV of the Fermi level it is lowest (0.17) at +0.50 eV."]}, "run_times": {"this_property": ["Our DFT code, r²SCAN single point with density of states (8 atoms, 588 k-points, 3,380-point k-mesh for the density of states): 38 s on 4 vCPUs (AMD EPYC)."]}}